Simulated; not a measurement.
{"formula": "Mg2Al4Si5O18", "space_group": "Cccm", "property": "vacancy", "of": {"defect": "O vacancy", "site": ["O", "8l", 0.0797, 0.6648, 0], "charge": 0}, "method": {"name": "r²SCAN supercell, relaxed in a fixed cell", "program": "dft", "known_error": "In 25 pure metals the vacancy's energy was 0.3 eV from the measured one on average and up to 1.1 eV off, and O's in twelve oxides 0.8 eV and up to 1.9; no alloy or metallic compound was checked, and of magnetic compounds only two oxides, whose O vacancies were 0.3 and 0.9 eV too high."}, "notes": ["It is in a supercell of 116 atoms that repeats every 9.8 Å.", "In the compound the chemical potential of O is at most its element's, and wherever it is lower, the vacancy costs less by as much.", "Only the neutral defect was calculated, though in a crystal with a gap a charged one may cost less.", "An element's sites are numbered in the order in which the structure lists them.", "The remaining notes are on the crystal's structure and ground state.", "The gap in r²SCAN is typically 20 to 30% too narrow, by our tests."], "caution": "The crystal's structure or ground state is in some doubt; see the notes after the results.", "values": {"formation_energy_with_its_atom_put_in_its_element_eV": 5.98, "the_same_with_no_atom_moved_eV": 6.84, "element_as": "O₂ molecules", "change_of_net_moment_muB": 0.0}, "structure": {"cell": {"a": 9.721, "b": 17.09, "c": 9.37}, "sites": [["Mg", "8h", 0, 0.1624, 0.25], ["Al", "8k", 0.25, 0.25, 0.25], ["Al", "8l", 0.1916, 0.0508, 0], ["Si", "4a", 0, 0, 0.25], ["Si", "8l", 0.0781, 0.3071, 0], ["Si", "8l", 0.2381, 0.6355, 0], ["O", "8l", 0.0797, 0.6648, 0], ["O", "8l", 0.1851, 0.3774, 0], ["O", "8l", 0.2499, 0.5435, 0], ["O", "16m", 0.0836, 0.0625, 0.1511], ["O", "16m", 0.1028, 0.2524, 0.1413], ["O", "16m", 0.189, 0.1737, 0.3584]], "relaxed_in": "r²SCAN", "starting_structure": "a calculated one from the Materials Project"}, "ground_state": {"method": "r²SCAN", "program": "dft", "energy_above_hull_meV_per_atom": 0, "magnetic_order": "none"}, "notes_on_the_results": {"notes": ["Of the sites that DFT relaxed, the cheapest is O1.", "Relaxing moves the nearest atoms: 2 Si by 0.32 Å inwards on average. The distances that shorten by 0.4 Å or more, to under 3.6 Å, are 1 Si–Si from 3.23 to 2.59 Å and 6 O–Si from 4.06 to 3.56 Å.", "The crystal's gap in r²SCAN is 5.62 eV, and the vacancy leaves 2.0 electrons in it, about 0.6 eV above the valence band.", "A learned potential (PET-OMat) gave DFT its first guesses, and found no other low minimum by pushing the atoms around this vacancy. From the undistorted crystal, DFT reached the same energy. Also relaxed: O3, 0.02 eV higher (its largest move is Al's 0.28 Å, its shortest new contact is Al–Si at 2.72 Å and its highest filled level lies about 0.9 eV above the valence band); O2, 0.23 eV higher (its largest move is Si's 0.32 Å, its shortest new contact is Al–Si at 2.77 Å and its highest filled level lies about 1.0 eV above the valence band); O4, 0.38 eV higher (its largest move is Si's 0.27 Å, its shortest new contact is Al–Si at 2.65 Å and its highest filled level lies about 1.2 eV above the valence band); O6, 0.38 eV higher; O5, 0.41 eV higher.", "The remaining notes are on the crystal's structure and ground state.", "Learned potentials relaxed some other structures of this formula and put them higher, and DFT didn't calculate them, so one may still be lower."]}, "run_times": {"this_property": ["The learned potential PET-OMat, relaxations of a supercell with a vacancy (115 atoms, 6 defect positions): 3.5 min on 16 vCPUs (AMD EPYC).", "r²SCAN relaxation in a fixed cell, 9 runs (4 k-points): from 23 s (115 atoms, 5 steps) to 48 s (115 atoms, 6 steps) on 16 vCPUs (Intel Xeon), summing to 5.6 min.", "r²SCAN single point, 25 runs: from 13 s (58 atoms, 24 k-points) to 75 s (115 atoms, 4 k-points, spin-polarised) on 16 vCPUs (Intel Xeon), summing to 17 min.", "r²SCAN single point (58 atoms, 8 k-points): 43 s on 4 vCPUs (Intel Xeon).", "Together these used 7.1 vCPU-hours.", "Its runs, timed or not, include those on the perfect crystal, but not any shared ones behind its element's energy."]}}